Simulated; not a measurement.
{"formula": "La3Pt8In", "space_group": "R3m", "property": "orbital make-up of the electronic states", "method": {"name": "r²SCAN, with Löwdin's projections of the states", "program": "our DFT code", "known_error": "In our tests on 61 crystals, our DFT code and VASP agreed within 0.05 eV on a centre and 1 point on a share nine times in ten, but another choice of orbitals often changes a share by 10 to 60% of itself, and typically moves a centre by 0.1 eV, or by 0.3 for an early metal's d and 0.7 for a metal's p."}, "notes": ["Our DFT code projects the states on free atoms' orbitals, made orthogonal by Löwdin's method, and our own script averages over energy, so counts and shares are approximate.", "A shell's centre is the mean energy of the middle 80% of its filled states, over all its element's atoms, and its marks are the means around their 10% and 90% points. Its count includes its share of the bonds, so a formally empty shell has one too.", "Energies are from the Fermi level, and states are counted down to −12 eV, or −17 for La 5d, In 5s and In 5p. A shell may have gaps between its marks, so its centre is a mean and needn't be a level. Weight in a distant band can pull a mark far out, and the centre too.", "Densities of states are of both spins, and are converged to about 5%, except beside narrow peaks and in dips. Those at the Fermi level are averaged over about 0.1 eV, so beside a steep edge they take in its tail.", "The rest of the states lies in shells that aren't named, such as most elements' outer s, or in no orbital, as between the atoms. Most metals' empty p shells aren't projected on, so their neighbours' counts and shares take in part of that weight.", "The d shell of La is wide enough to take in part of the neighbours' states, so its weight in the filled states and at the Fermi level can be too high.", "The f shell of La is empty in the free atom, so its count is mixed in from other states, and its weight in the filled states and at the Fermi level depends much on the projection.", "These states are calculated without spin–orbit coupling, which would split In 5p and Pt 5d."], "structure": {"cell": {"a": 5.508, "c": 26.821}, "sites": [["La", "3a", 0, 0, 0], ["La", "3a", 0, 0, 0.1283], ["La", "3a", 0, 0, 0.5136], ["Pt", "3a", 0, 0, 0.3164], ["Pt", "3a", 0, 0, 0.8169], ["Pt", "9b", 0.1661, 0.8339, 0.4006], ["Pt", "9b", 0.1678, 0.8322, 0.9002], ["In", "3a", 0, 0, 0.6399]], "relaxed_in": "r²SCAN", "starting_structure": "a calculated one from the Alexandria database"}, "values": {"filled_shells": {"La 5d": {"electrons_per_atom": 2.2, "centre_eV": -3.51, "lower_mark_eV": -6.2, "upper_mark_eV": -0.7}, "La 4f": {"electrons_per_atom": 0.2, "centre_eV": -2.54, "lower_mark_eV": -5.0, "upper_mark_eV": -0.4}, "Pt 5d": {"electrons_per_atom": 8.9, "centre_eV": -3.5, "lower_mark_eV": -5.5, "upper_mark_eV": -1.5}, "In 5s": {"electrons_per_atom": 1.3, "centre_eV": -5.37, "lower_mark_eV": -7.8, "upper_mark_eV": -1.3}, "In 5p": {"electrons_per_atom": 1.8, "centre_eV": -3.67, "lower_mark_eV": -6.5, "upper_mark_eV": -0.4}}, "states_at_the_fermi_level_per_eV_per_atom": 0.56, "mean_states_per_eV_per_atom_in_ranges_from_the_fermi_level": {"−1.5 to 0 eV": 0.52, "−0.3 to 0 eV": 0.47, "0 to 0.3 eV": 0.49, "0 to 1.5 eV": 0.58}, "shares_at_the_fermi_level_percent": {"Pt 5d": 37, "La 5d": 25, "In 5p": 11, "La 4f": 4, "In 5s": 1, "the rest": 22}, "states_at_the_fermi_level_per_eV_per_atom_of_its_element": {"La 5d": 0.56, "La 4f": 0.091, "Pt 5d": 0.31, "In 5s": 0.053, "In 5p": 0.74}}, "ground_state": {"method": "r²SCAN", "program": "our DFT code", "energy_above_hull_meV_per_atom": 14, "magnetic_order": "none"}, "notes_on_the_results": {"notes": ["Within 1.5 eV of the Fermi level the density of states, per eV and atom and averaged over about 0.1 eV, is highest (1.03) at +1.30 eV. Within 1.5 eV of the Fermi level it is lowest (0.30) at +0.85 eV."]}, "run_times": {"this_property": ["Our DFT code, r²SCAN single point with density of states (12 atoms, 8×8×8 k-mesh, 14×14×14 k-mesh for the density of states): 1.9 min on 16 vCPUs (AMD EPYC)."]}}